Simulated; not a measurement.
{"formula": "RbSrI2Br", "space_group": "P4/mmm", "property": "refractive index and optical absorption", "method": {"name": "r²SCAN with spin–orbit coupling, by independent particles, with the shift that would give HSE06's gap without the coupling, and without excitons, local fields or phonons", "program": "dft", "known_error": "In our tests it missed 15 measured gaps of compounds of Tl, Pb or Bi by 0.4 eV on average, mostly too low, and eight refractive indices were 4% too high."}, "notes": ["Each transition is smeared by 0.1 eV, which limits how well an onset is placed.", "The onsets rest on HSE06's gap, which is too narrow in such halides, and leave out excitons, which lower a real edge and so take back part of that error. In our tests on five, that gap lay from 1.5 eV under the measured edge of absorption to 0.3 above it.", "The remaining notes are on the crystal's structure and ground state.", "The gap of a halide in r²SCAN+rVV10 is typically 25 to 35% too narrow, by our tests.", "With spin–orbit coupling a gap in r²SCAN+rVV10 is usually too narrow, so it needn't be nearer the real one than the gap without."], "structure": {"cell": {"a": 6.382, "c": 5.849}, "sites": [["Rb", "1a", 0, 0, 0], ["Sr", "1d", 0.5, 0.5, 0.5], ["I", "2e", 0, 0.5, 0.5], ["Br", "1c", 0.5, 0.5, 0]], "relaxed_in": "r²SCAN+rVV10", "starting_structure": "a calculated one from the Alexandria database"}, "values": {"refractive_index_at_long_wavelengths": 1.73, "electronic_permittivity": 3.0, "refractive_index_at_589_nm": 1.78, "refractive_index_at_589_nm_by_polarisation": {"across c": 1.78, "along c": 1.76}, "birefringence_at_long_wavelengths": 0.025, "birefringence_at_589_nm": 0.03, "abbe_number": 24, "onset_of_direct_absorption_at_1_per_μm_eV": 4.54, "onset_above_band_gap_eV": 0.27, "onset_of_direct_absorption_at_10_per_μm_eV": 5.31, "direct_absorption_at_589_nm_per_μm": 0, "efficiency_of_an_ideal_solar_cell_0.5_μm_thick_by_direct_absorption_percent": 0.0}, "ground_state": {"method": "r²SCAN+rVV10", "program": "dft", "energy_above_hull_meV_per_atom": 105, "magnetic_order": "none"}, "notes_on_the_results": {"notes": ["Every transition is moved up by 0.34 eV, which without the coupling would make the least direct gap 4.74 eV, as in HSE06. The coupling narrows r²SCAN's least direct gap by 0.31 eV, to 4.09 eV, which the shift makes 4.43 eV. It narrows r²SCAN's band gap by 0.18 eV, and the same change turns the 4.45 eV in HSE06 into 4.27 eV.", "Some polarisation reaches 1 per μm at 4.51 eV, and at 4.60 eV all of them do, a spread of 0.09 eV. By axis, it is first reached at 4.51 eV across c and 4.60 eV along c.", "Up to 11 eV, the mean ε₂, smoothed by 0.1 eV, has a peak of 5.1 at 7.0 eV.", "Without the coupling, by the same functional and shift, absorption would reach 1 per μm at 4.79 eV, which is 0.34 eV above its band gap of 4.45 eV; the spread between polarisations would be 0.13 eV; the index at 589 nm would be 1.77; the Abbe number would be 25.2; a film's efficiency would be 0.0%."]}, "run_times": {"this_property": ["r²SCAN single point, 2 runs (5 atoms): 6 s (36 k-points) and 7 s (160 k-points) on 4 vCPUs (Intel Xeon).", "r²SCAN single point with band energies, 2 runs (5 atoms, 36 k-points): 5 s (bands at 6 k-points) and 15 s (bands at 55 k-points) on 4 vCPUs (Intel Xeon).", "HSE06 single point with band energies (5 atoms, 36 k-points, bands at 4 k-points): 13 s on 16 vCPUs (Intel Xeon).", "r²SCAN+SOC single point with band energies (5 atoms, 36 k-points, with a search for the band edges over many further k-points): 8 s on 16 vCPUs (Intel Xeon).", "r²SCAN+SOC single point with independent-particle optics (5 atoms, 54 k-points, 6,750-point k-mesh for the optics, 150 bands): 6.3 min on 16 vCPUs (Intel Xeon).", "r²SCAN single point with independent-particle optics (5 atoms, 54 k-points, 6,750-point k-mesh for the optics, 75 bands): 59 s on 16 vCPUs (Intel Xeon).", "r²SCAN single point with independent-particle optics (5 atoms, 72 k-points, 36-point k-mesh for the optics, 75 bands, k·p interpolation between the k-points): 32 s on 4 vCPUs (Intel Xeon).", "Together these used 2.1 vCPU-hours."]}}